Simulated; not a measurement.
{"formula": "KCuCoCl5", "space_group": "C2/c", "property": "orbital make-up of the electronic states", "method": {"name": "r²SCAN+U+rVV10 (U = 2.3 eV on Co), with Löwdin's projections of the states", "program": "our DFT code", "known_error": "In our tests on eleven compounds of Cr to Ni, VASP's U, which acts on other orbitals than our DFT code's, gave the d states 1 to 9 points more of the valence edge, in one made the lowest empty state another band's, and moved the d states' centre up by up to 0.4 eV and the anion's p down by up to 0.6 in the five where those were compared, while another choice of orbitals often changes a share by 10 to 60% of itself."}, "notes": ["Our DFT code projects the states on free atoms' orbitals, made orthogonal by Löwdin's method, and our own script averages over energy, so counts and shares are approximate.", "A shell's centre is the mean energy of the middle 80% of its filled states, over all its element's atoms, and its marks are the means around their 10% and 90% points. Its count includes its share of the bonds, so a formally empty shell has one too.", "Energies are from the valence-band top, and states are counted down to −12 eV, or −17 for K 3p and Cl 3p. A shell may have gaps between its marks, so its centre is a mean and needn't be a level. Weight in a distant band can pull a mark far out, and the centre too.", "The U lowers the filled states of the shell that it acts on and raises the empty ones, so these figures depend on its size.", "The shares of the highest filled and the lowest empty state are means over any states that are degenerate with them. Those within 0.3 eV can differ, since a flatter band nearby can outweigh that state.", "The rest of the states lies in shells that aren't named, such as most elements' outer s, or in no orbital, as between the atoms. Most metals' empty p shells aren't projected on, so their neighbours' counts and shares take in part of that weight.", "The remaining notes are on the crystal's structure and ground state.", "r²SCAN binds monovalent Cu in halides too weakly against divalent Cu and the metal, by 0.3 to 0.5 eV for each Cu atom in our tests against measurement. So it makes the real CuCl, CuBr and CuI unstable, and halides with less Cu too stable.", "r²SCAN+U+rVV10 can choose the wrong magnetic order, or give one to a crystal that really has none."], "caution": "The crystal's structure or ground state is in some doubt; see the notes after the results.", "values": {"filled_shells": {"K 3p": {"electrons_per_atom": 6.0, "centre_eV": -11.77, "lower_mark_eV": -11.8, "upper_mark_eV": -11.7}, "Cu 3d": {"electrons_per_atom": 9.4, "centre_eV": -2.15, "lower_mark_eV": -4.1, "upper_mark_eV": -0.7}, "Co 3d": {"electrons_per_atom": 7.2, "centre_eV": -3.06, "lower_mark_eV": -5.0, "upper_mark_eV": -0.6}, "Cl 3p": {"electrons_per_atom": 5.6, "centre_eV": -2.22, "lower_mark_eV": -4.4, "upper_mark_eV": -0.7}}, "shares_within_0.3_eV_of_the_valence_band_top_percent": {"Cl 3p": 58, "Cu 3d": 23, "Co 3d": 18, "the rest": 2}, "shares_within_0.3_eV_of_the_conduction_band_bottom_percent": {"Cu 3d": 53, "Cl 3p": 42, "Co 3d": 2, "the rest": 4}, "shares_of_the_highest_filled_state_percent": {"Cl 3p": 57, "Cu 3d": 23, "Co 3d": 18, "the rest": 1}, "shares_of_the_lowest_empty_state_percent": {"Cu 3d": 53, "Cl 3p": 41, "Co 3d": 2, "the rest": 4}}, "structure": {"cell": {"a": 8.654, "b": 11.108, "c": 8.476, "beta": 108.92}, "sites": [["K", "4e", 0, 0.3591, 0.25], ["Cu", "4a", 0, 0, 0], ["Co", "4e", 0, 0.7006, 0.25], ["Cl", "4e", 0, 0.0741, 0.25], ["Cl", "8f", 0.1242, 0.1798, 0.6077], ["Cl", "8f", 0.1756, 0.4127, 0.9496]], "relaxed_in": "r²SCAN+U+rVV10 (U = 2.3 eV on Co)", "starting_structure": "a calculated one from the Alexandria database"}, "ground_state": {"method": "r²SCAN+U+rVV10", "program": "our DFT code", "energy_above_hull_meV_per_atom": 42, "magnetic_order": "antiferromagnetic"}, "notes_on_the_results": {"notes": ["The highest energy at which K 3p holds most of the states is −11.74 eV, and the next band begins 6.05 eV above that.", "The remaining notes are on the crystal's structure and ground state.", "In its magnetic order, a distortion shifts atoms by up to 0.04 Å, which is averaged out in the structure that is given.", "The electrons with a U may settle in several states, and this is the lowest that a search found in this cell.", "The crystal has moments on Cu, which has no U, and in our tests on such compounds the gap in r²SCAN+U+rVV10 was typically a third of HSE06's."]}, "run_times": {"this_property": ["Our DFT code, r²SCAN+U+rVV10 single point with density of states (32 atoms, 4×4×4 k-mesh, 252-point k-mesh for the density of states, spin-polarised): 27 min on 16 vCPUs (Intel Xeon)."]}}